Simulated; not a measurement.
{"formula": "C12H10O2", "space_group": "P-1", "property": "band gap under pressure", "method": {"name": "r²SCAN+rVV10, from cells of slightly less and more volume with the shape and atoms relaxed, at 0 K", "program": "dft", "known_error": "In our tests of r²SCAN on nine mostly stiff crystals without moments, the gap's dE/d ln V was on average 1.0 eV from the measured one and its dE/dP 7 meV per GPa, though a soft crystal's error per GPa can be many times that."}, "notes": ["Its molecules, chains or layers are only weakly bound to one another, so the modulus, and any slope per GPa, is rough.", "The remaining notes are on the crystal's structure and ground state.", "In a crystal of molecules, the gap in r²SCAN+rVV10 was typically 35 to 45% narrower than by G₀W₀ in our tests."], "structure": {"cell": {"a": 6.522, "b": 7.251, "c": 9.47, "alpha": 95.62, "beta": 104, "gamma": 106.39}, "sites": [["C", "2i", 0.0239, 0.1024, 0.2353], ["C", "2i", 0.019, 0.1838, 0.3739], ["C", "2i", 0.0308, 0.6811, 0.3588], ["C", "2i", 0.0481, 0.6117, 0.2105], ["C", "2i", 0.1681, 0.0208, 0.8684], ["C", "2i", 0.176, 0.3769, 0.6238], ["C", "2i", 0.1873, 0.8635, 0.5969], ["C", "2i", 0.1928, 0.5124, 0.8708], ["C", "2i", 0.2284, 0.3179, 0.4854], ["C", "2i", 0.3267, 0.4961, 0.7615], ["C", "2i", 0.3712, 0.0647, 0.8353], ["C", "2i", 0.3814, 0.9847, 0.6992], ["H", "2i", 0.1085, 0.7369, 0.1586], ["H", "2i", 0.1677, 0.5307, 0.2181], ["H", "2i", 0.1832, 0.1409, 0.2106], ["H", "2i", 0.1615, 0.0854, 0.9747], ["H", "2i", 0.2072, 0.666, 0.8997], ["H", "2i", 0.2635, 0.4641, 0.972], ["H", "2i", 0.3015, 0.4446, 0.4389], ["H", "2i", 0.3561, 0.2447, 0.5078], ["H", "2i", 0.4641, 0.9837, 0.3311], ["H", "2i", 0.5205, 0.1619, 0.9153], ["O", "2i", 0.215, 0.7945, 0.4622], ["O", "2i", 0.4712, 0.4269, 0.212]], "relaxed_in": "r²SCAN+rVV10", "starting_structure": "a measured one from the Crystallography Open Database"}, "values": {"gap_slope_with_pressure_meV_per_GPa": -84.9, "gap_slope_with_log_volume_eV": 1.19, "least_direct_gap_slope_with_log_volume_eV": 1.02, "hydrostatic_bulk_modulus_GPa": 14.0}, "ground_state": {"method": "r²SCAN+rVV10", "program": "dft", "energy_above_hull_meV_per_atom": 189, "band_gap_eV": 3.26, "magnetic_order": "none"}, "notes_on_the_results": {"notes": ["With 2% less and more volume (steps of 0.02 in ln V), and the shape and atoms relaxed, the pressure changes by +0.30 and −0.26 GPa, which is a bulk modulus of 14.0 GPa. Each 1% of volume changes a by 0.30%, b by 0.47% and c by 0.28%, and the angles too.", "The r²SCAN+rVV10 gap changes by −24 meV when squeezed and by +23 meV when stretched, so dE/d ln V is 1.19 eV and dE/dP is −84.9 meV per GPa.", "The least direct gap changes by −21 meV when squeezed and by +20 meV when stretched, so its dE/d ln V is 1.02 eV and its dE/dP is −72.5 meV per GPa.", "The remaining notes are on the crystal's structure and ground state.", "Its volume ends 7% smaller than in the measured structure from which it began. The calculation leaves out thermal and zero-point expansion."]}, "run_times": {"this_property": ["r²SCAN+rVV10 relaxation in a fixed cell, 11 runs (48 atoms, 96 k-points): from 26 s (2 steps) to 2.0 min (10 steps) on 16 vCPUs, summing to 12 min.", "r²SCAN+rVV10 single point with band energies, 3 runs (48 atoms, 24 k-points): from 19 s to 35 s (both of those: bands at 79 k-points) on 16 vCPUs (Intel Xeon), summing to 77 s.", "Together these used 3.6 vCPU-hours."]}}